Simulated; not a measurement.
{"formula": "GdDyCu2O2S2", "space_group": "P4mm", "property": "effective masses", "method": {"name": "r²SCAN without spin–orbit coupling or phonons, as the bare bands' conductivity masses, averaged over each edge's carriers at 300 K", "program": "Our DFT code and BoltzTraP2 26.3.1", "known_error": "We have no test on magnets, whose masses depend strongly on the functional."}, "notes": ["A carrier's mass is the harmonic mean over directions.", "The distance to the next band is the least at one k-point, among the states within 0.1 eV of the edge.", "Spin–orbit coupling on its heavy atoms can change the masses markedly.", "Real 4f levels, which are left out, can lie within the gap, and then take the place of a band edge.", "The moments are held in their order, which a real crystal may have lost at 300 K. Another order, even of nearly the same energy, can halve or double a heavy mass.", "The remaining notes are on the crystal's structure and ground state.", "Dy is calculated as trivalent, with its 4f electrons held in the core, so their moment and levels are left out. Its PAW file is pslibrary's, regenerated with an added f projector that was set by agreement with VASP.", "The gap in r²SCAN is typically 20 to 30% too narrow, by our tests.", "r²SCAN can choose the wrong magnetic order, or give one to a crystal that really has none."], "structure": {"cell": {"a": 3.821, "c": 8.355}, "sites": [["Gd", "1a", 0, 0, 0], ["Dy", "1b", 0.5, 0.5, 0.2782], ["Cu", "2c", 0.5, 0, 0.6386], ["O", "2c", 0.5, 0, 0.1433], ["S", "1a", 0, 0, 0.4673], ["S", "1b", 0.5, 0.5, 0.8124]], "relaxed_in": "r²SCAN", "starting_structure": "a calculated one from the Open Quantum Materials Database"}, "values": {"electron_mass_mₑ": 0.38, "electron_masses_by_direction_mₑ": {"in the ab plane": 0.32, "along c": 0.58}, "electron_density_of_states_mass_mₑ": 0.37, "effective_density_of_conduction_states_at_300_K_per_cm3": 5.7e+18, "distance_to_the_next_conduction_band_of_its_spin_eV": 0.46, "hole_mass_mₑ": 1.2, "hole_masses_by_direction_mₑ": {"in the ab plane": 0.89, "along c": 3.8}, "hole_density_of_states_mass_mₑ": 2.7, "effective_density_of_valence_states_at_300_K_per_cm3": 1.1e+20, "distance_to_the_next_valence_band_of_its_spin_eV": 0.0}, "ground_state": {"method": "r²SCAN", "program": "our DFT code", "energy_above_hull_meV_per_atom": 25, "magnetic_order_without_the_4f_moments_of_Dy": "antiferromagnetic"}, "notes_on_the_results": {"notes": ["Two bands of one spin meet at the valence top, to within 5 meV.", "The magnetic cell is twice as large as the crystal's primitive cell. That folds the bands, so the next band can be the same one, brought from another wavevector."]}, "run_times": {"this_property": ["Our DFT code, r²SCAN single point with band energies, 6 runs (16 atoms, 150 k-points, spin-polarised): from 24 s (bands at 32 k-points) to 94 s (bands at 320 k-points) on 16 vCPUs (Intel Xeon), summing to 6.2 min.", "Our DFT code, r²SCAN single point with band energies (16 atoms, 150 k-points, bands at 1 k-point, spin-polarised): 67 s on 4 vCPUs (Intel Xeon).", "BoltzTraP2, band interpolation and Boltzmann transport (16 atoms, 8 bands, 442 irreducible k-points): 12 s on 4 vCPUs (AMD EPYC).", "Together these used 1.7 vCPU-hours."]}}